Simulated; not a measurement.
{"material": "amorphous Hf₅₃Ti₁₉Ta₁₈Zr₁₀ oxide", "nominal_atomic_percent": {"Hf": 17.15, "O": 67.64, "Ta": 5.83, "Ti": 6.15, "Zr": 3.24}, "how_its_cells_were_made": "The learned potential PET-MAD-S 1.6 cooled 6 melts of about 100 atoms (starting temperature 3800 to 4400 K) at 85 to 96 K/ps, with its pressure corrected to DFT's, to 45% of their starting temperature, and then to 300 K in a few ps. VASP, in r²SCAN+rVV10 without spin, then relaxed each glass's atoms and volume at 0 K. Springs kept the hot anions from pairing. So fast a quench leaves more disorder than a real glass has, and the composition may really crystallise or unmix.", "cell": "Number 4 of 6. One cell's values scatter about the glass's.", "atoms_in_the_cell": {"Hf": 17, "O": 69, "Ta": 6, "Ti": 6, "Zr": 4}, "structure": {"method": "A learned potential's quench, last relaxed in r²SCAN+rVV10 by our DFT code.", "cubic_cell_side_angstrom": 10.767, "positions_angstrom": {"Hf": [[0.05, 9.11, 5.09], [9.34, 6.81, 6.93], [0.71, 3.13, 7.4], [6.34, 0.46, 7.48], [3.76, 5.09, 8.07], [3.14, 1.25, 8.28], [7.54, 6.8, 3.94], [7.25, 10.13, 4.43], [0.61, 0.28, 0.7], [10.08, 0.07, 7.83], [5.95, 2.2, 10.61], [2.32, 8.6, 1.85], [7.14, 5.44, 9.27], [3.95, 9.82, 5.06], [2.31, 6.94, 5.38], [7.47, 9.04, 9.65], [5.43, 9.73, 2.04]], "O": [[7.47, 7.61, 5.95], [2.08, 9.06, 5.55], [0.32, 8.95, 1.19], [4.18, 0.83, 6.58], [8.44, 5.44, 10.73], [10.7, 10.58, 9.68], [4.84, 5.17, 2.26], [6.44, 8.41, 3.43], [9.02, 9.03, 3.97], [3.91, 2.76, 3.05], [8.3, 3.67, 5.21], [0.16, 6.06, 0.81], [1.33, 1.76, 2.37], [9.69, 2.08, 7.37], [5.77, 2.95, 4.7], [4.16, 3.24, 0.35], [4.23, 8.71, 0.62], [0.35, 7.2, 5.83], [5.68, 5.72, 7.54], [6.2, 5.41, 4.71], [10.56, 0.34, 5.62], [6.86, 8.85, 0.72], [2.07, 4.09, 1.37], [2.51, 5.24, 4.13], [10.41, 2.57, 4.59], [5.15, 1.19, 9.03], [6.48, 3.59, 9.31], [2.0, 1.8, 10.58], [1.39, 7.43, 3.34], [9.87, 8.97, 7.04], [2.43, 5.64, 6.85], [8.14, 5.13, 7.51], [4.78, 0.81, 1.15], [1.98, 2.83, 5.81], [4.24, 7.74, 5.66], [7.61, 1.19, 0.16], [10.6, 4.95, 3.07], [8.75, 7.06, 2.24], [1.22, 1.1, 7.76], [4.53, 3.61, 6.8], [9.11, 6.1, 4.95], [5.57, 9.2, 8.74], [2.48, 10.59, 1.3], [7.63, 4.98, 2.76], [10.44, 6.79, 8.72], [2.78, 0.72, 4.45], [2.98, 10.14, 8.86], [3.9, 7.27, 8.32], [7.52, 7.42, 8.52], [2.62, 3.25, 8.49], [6.55, 2.75, 1.87], [5.83, 9.73, 6.14], [7.06, 2.17, 6.79], [9.19, 8.43, 10.52], [7.36, 10.49, 2.35], [2.85, 6.6, 1.44], [8.12, 1.29, 3.89], [3.75, 9.02, 3.18], [7.98, 10.65, 8.6], [9.65, 0.35, 1.66], [10.61, 4.71, 6.46], [5.31, 5.88, 10.29], [5.37, 0.05, 3.89], [8.09, 0.07, 6.15], [9.17, 3.22, 1.57], [1.92, 8.09, 10.21], [2.75, 5.27, 9.88], [0.26, 3.76, 9.34], [0.77, 10.19, 3.47]], "Ta": [[1.59, 5.56, 2.57], [3.7, 8.63, 9.56], [8.82, 1.81, 5.57], [5.97, 4.02, 3.15], [0.1, 7.47, 10.36], [3.17, 1.85, 1.55]], "Ti": [[1.01, 1.08, 4.11], [8.26, 1.61, 1.82], [1.75, 3.7, 10.22], [9.14, 5.1, 1.57], [4.02, 5.27, 0.6], [9.95, 4.46, 4.81]], "Zr": [[3.78, 2.44, 5.16], [6.54, 4.15, 6.38], [8.81, 9.04, 1.82], [5.77, 7.77, 7.04]]}}, "density": {"method": "The volume that VASP's r²SCAN+rVV10 gave after the learned potential's quench.", "known_error": "It was 4% from the measured density (root mean square) in 45 oxide glasses and dense films.", "g_per_cm3": 7.82}, "thermal_conductivity": {"method": "Calculated by the harmonic theory of Allen and Feldman, in r²SCAN+rVV10 without spin, by our plane-wave PAW DFT code. That relaxed the cell's atoms again at its volume, to 0.003 eV/Å, and found its force constants by perturbation theory, at 500 eV and Γ. They were interpolated to 4×4×4 wavevectors, with the long-ranged forces of the Born charges. A mode's diffusivity sums its couplings to the others by the heat flux, and we gave that sum's delta function a Gaussian's standard deviation of 1.1 meV, which is four spacings of the lower half of the modes. The modes have Bose–Einstein statistics, and the structure is frozen at every temperature. Anharmonicity, the long free paths of sound waves, any electrons' heat and a film's interfaces are left out.", "known_error": "It usually reads low, and it failed its check on films. For about 55 bulk oxide glasses at room temperature, it gave a median 0.8 of the measured value, and 0.65 to 1.1 for eight in ten. About a quarter of those were measured as diffusivities, which we multiplied by our own heat capacities. For 19 oxide and nitride films the median was 0.8 too, but that range was 0.5 to 1.6, and it predicted the changes between one laboratory's films no better than assuming none. In–Zn and In–Ga–Zn oxides read 0.45 to 0.75, and no oxide of Hf or Zr could be checked. Other temperatures are nearly unchecked, and the cold values can be much lower still, as Si₃N₄'s was at 100 K.", "at_300_k_w_per_m_k": 0.845, "along_x_y_and_z_at_300_k_w_per_m_k": [0.861, 0.823, 0.852], "by_temperature_w_per_m_k": {"100 K": 0.394, "150 K": 0.557, "200 K": 0.683, "250 K": 0.777, "300 K": 0.845, "400 K": 0.933, "500 K": 0.983, "600 K": 1.01}}, "dielectric_response": {"method": "Perturbation theory in r²SCAN+rVV10 by our DFT code, on a shifted 2×2×2 mesh, with the ions' part from the harmonic modes at Γ. One soft mode can dominate that part in a cell.", "known_error": "These weren't themselves checked against measurements. In 356 oxide cells both constants were a median 2% above those of a method in VASP, whose static constant erred by about 25% against measured oxides. That one was 1.6 to 1.8 times too high for five of nine films with much La or Zr, and only 0.4 to 0.6 of the four highest measured constants, those of Nb₂O₅, SrTa₂O₆, LaLuO₃ and a bismuth borate.", "electronic_dielectric_constant": 4.63, "static_dielectric_constant": 20.9, "mean_born_charges_e": {"Hf": 5.16, "O": -2.52, "Ta": 5.88, "Ti": 4.94, "Zr": 5.29}}, "run_times": ["r²SCAN+rVV10 relaxation, perturbation theory with a field and Allen–Feldman sums in our DFT code (102 atoms): 734 s on 16 vCPUs (AMD EPYC)."]}